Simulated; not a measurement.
{"material": "amorphous SiO₂/largely crystalline HfO₂ with an oxide layer of 75% Y and 25% Ga", "family": "dipole layers between amorphous silica and largely crystalline hafnia", "design": {"dopant": "Ga", "codopant": "Y", "share": 75}, "added_cations_1e14_per_cm2": {"Ga": 1.81, "Y": 5.44}, "method": "Learned potentials made this structure. NEP89 quenched the two films, and PET-MAD relaxed them, and then, with every mass set to 25 u, melted the middle of the stack at 5000 K, held it at 3200 K for 4.5 ps, cooled it to 1400 K in 9 ps and then to 100 K, and relaxed it. r²SCAN at 500 eV (PAW, Γ point, dipole correction) then relaxed it for up to 12 steps, towards 0.12 eV/Å. Atoms tagged 0 stayed where the potentials put them, and those tagged 2 moved as one body. The undoped stacks' and crystalline oxides' values were calculated beforehand in the DFT code, with the same PAW files. A threshold shift is the vacuum step of a blank, which is the same stack with a layer of HfO₂, less this stack's.", "check_against_measurements": "This method missed its check: for six elements, differences between mean shifts were 0.32 V off, where 0.25 was allowed and predicting no change gives 0.44. That supports a large change's direction, and not its size. The other quantities are unchecked. No measured shift was compared for Ga. Measured with Y alone, in other stacks: −0.14 V for 0.1 nm of its oxide, and −0.22 V for 0.7 nm (Zheng et al., IEEE Transactions on Electron Devices, 2022).", "limits": "There is no silicon channel, gate metal or fixed charge, and the layer was put at the interface by hand. The potentials have no explicit long-range electrostatics. PET-MAD's energies favour large dipoles more than r²SCAN's do, so it probably exaggerates differences between layers. The slab's free faces can set its gap. The melt's height is fixed by an assumed volume for each oxide, which the added thickness mostly repeats.", "note": "This is one small glass. Its step scatters from glass to glass by 0.6 to 1.2 V, depending on the layer, so only the mean of many is a prediction. A state's shares are as the DFT code divides it among the atoms, and another division would give other shares.", "zero_of_the_shifts": "The blank only adds HfO₂ to HfO₂, which should shift nothing, yet its vacuum step lies 0.26 ± 0.05 V from that of the stack with no layer, for an unknown cause. So the zero of these shifts is unsure by about that much, and those from the blank were mostly more negative than the measured ones. This layer's mean shift is negative from the blank and positive from the stack with no layer, so the calculation doesn't show which way it moves a threshold.", "threshold_shift_of_all_cells_V": {"mean": -0.229, "standard_error": 0.067, "cells": 128, "mean_from_the_stack_with_no_layer": 0.036}, "r2SCAN": {"vacuum_step_hafnia_less_silica_eV": -2.163, "slab_gap_eV": 3.16, "highest_filled_state_shares": {"O": 0.95, "Si": 0.03, "Hf": 0.0, "Y": 0.02, "Ga": 0.0}, "lowest_empty_state_shares": {"O": 0.4, "Si": 0.0, "Hf": 0.59, "Y": 0.0, "Ga": 0.0}, "threshold_shift_V": 0.461, "largest_force_left_eV_per_angstrom": 0.11, "dopants": {"Ga": {"effective_coordination_number": 3.88, "oxygen_bond_angstrom": 1.826, "share_of_its_oxygens_on_Si": 0.14, "share_of_its_oxygens_on_Hf": 0.71}, "Y": {"effective_coordination_number": 5.07, "oxygen_bond_angstrom": 2.23, "share_of_its_oxygens_on_Si": 0.48, "share_of_its_oxygens_on_Hf": 0.48}}, "Si_O_Si_bridges": 39, "oxygens_on_one_Si": 18, "O_O_bonds": 0}, "structure_from_the_learned_potentials": {"cell_angstrom": [10.5, 10.5, 29.0], "elements": "O O O O O Si Si Si Si O Si Si O O O O O O O O Si Si O O Si Si O O O O Si O O Si Si O O Si O O Si Si Si Si O Si O O O O O O Si Si O O O Si O O O O O Si O O O O O Si O O Hf O Hf Hf Hf Hf O O O O O O O O O O O Hf O O O O O O O O O O O O O O Hf Hf Hf O O O O O Hf Hf Hf O O O O O Hf Hf Hf Hf Hf Hf O Hf O Hf Hf O O O O O Hf Hf O O Hf O O O O Y O Y O Ga O Y O Y O O Y O O O O Y Ga O", "tags": "01101001111001001110010101100011110000111111101110000111000000000011100122111121112121122122212112121221121221212121121212212222112211112122211211111111111111111111", "positions_angstrom": [[1.5, 6.109, 8.666], [7.674, 4.166, 10.671], [8.494, 6.632, 11.62], [9.453, 1.032, 5.339], [6.339, 5.083, 13.88], [4.208, 8.184, 6.344], [9.647, 2.476, 6.134], [9.352, 8.079, 14.834], [9.555, 7.871, 11.748], [5.609, 0.549, 11.236], [6.775, 3.64, 9.358], [3.072, 6.487, 8.533], [7.533, 4.379, 8.036], [7.946, 7.257, 14.804], [8.498, 3.562, 5.721], [2.8, 2.696, 7.658], [2.144, 1.546, 9.898], [0.666, 10.466, 11.484], [2.466, 7.725, 12.117], [9.347, 2.106, 7.697], [7.524, 4.675, 6.449], [8.906, 5.158, 11.01], [7.769, 8.031, 7.778], [3.092, 0.438, 12.073], [6.704, 9.218, 7.808], [0.054, 6.689, 9.052], [10.127, 7.914, 13.329], [3.265, 4.152, 5.574], [8.193, 6.123, 6.065], [9.105, 8.671, 5.538], [1.78, 1.155, 11.409], [4.92, 2.272, 13.055], [9.218, 0.616, 9.838], [2.145, 3.755, 15.673], [9.963, 10.041, 5.851], [0.976, 9.902, 5.331], [5.645, 8.907, 6.623], [2.952, 1.328, 8.523], [2.864, 2.312, 15.384], [4.739, 10.253, 13.774], [3.572, 6.353, 15.861], [3.482, 6.621, 11.579], [9.541, 0.232, 11.373], [4.655, 0.767, 12.497], [9.698, 4.455, 12.233], [2.338, 2.895, 6.102], [9.186, 1.377, 12.439], [3.66, 6.79, 9.972], [5.328, 4.05, 9.854], [3.351, 7.867, 7.697], [0.69, 3.065, 5.97], [9.98, 10.101, 7.473], [4.397, 5.188, 6.212], [5.826, 0.622, 9.632], [6.105, 9.516, 9.302], [5.041, 6.807, 12.148], [5.934, 4.643, 6.009], [2.359, 10.478, 5.946], [3.961, 5.355, 7.78], [3.424, 9.337, 5.524], [2.252, 0.192, 7.578], [2.692, 1.472, 5.352], [4.458, 0.77, 8.787], [8.807, 7.499, 6.671], [10.143, 7.243, 7.534], [4.354, 6.725, 5.597], [10.482, 7.715, 10.367], [9.694, 5.42, 9.612], [6.764, 1.97, 9.368], [9.003, 0.622, 8.254], [7.481, 0.161, 7.825], [3.212, 5.069, 11.934], [4.039, 4.937, 23.24], [5.189, 3.186, 23.665], [8.111, 8.43, 19.572], [5.781, 3.406, 18.309], [0.545, 6.751, 17.72], [10.179, 2.941, 13.315], [10.439, 3.195, 23.669], [1.616, 10.251, 20.11], [4.48, 4.956, 18.158], [0.707, 3.704, 14.938], [2.747, 3.193, 23.616], [6.63, 0.366, 15.975], [5.51, 4.937, 21.851], [9.398, 3.157, 19.76], [6.953, 6.647, 20.009], [5.509, 8.439, 21.848], [10.436, 10.194, 23.664], [8.469, 0.922, 15.842], [7.994, 10.193, 23.614], [8.036, 8.442, 21.657], [5.51, 1.44, 21.846], [6.042, 3.283, 16.293], [2.744, 10.19, 23.611], [9.295, 10.135, 19.203], [9.98, 4.885, 17.931], [2.788, 1.445, 21.656], [9.188, 9.69, 15.192], [2.787, 8.444, 21.652], [1.6, 3.213, 19.898], [5.186, 10.189, 23.661], [5.184, 6.687, 23.664], [2.436, 6.491, 17.032], [5.556, 6.737, 18.3], [1.375, 10.195, 22.138], [3.038, 1.328, 19.515], [8.038, 4.941, 21.659], [10.435, 6.692, 23.665], [4.162, 6.684, 19.885], [7.992, 6.696, 23.614], [3.607, 7.515, 14.742], [6.628, 3.189, 22.139], [8.147, 1.466, 19.532], [1.378, 3.196, 22.14], [4.092, 10.173, 19.73], [9.45, 6.979, 19.187], [8.039, 1.445, 21.658], [6.944, 10.18, 20.028], [7.996, 3.193, 23.616], [3.024, 4.914, 19.529], [4.037, 8.438, 23.237], [9.287, 8.442, 23.242], [8.454, 5.06, 19.5], [6.624, 6.689, 22.14], [9.29, 4.942, 23.243], [2.743, 6.694, 23.607], [4.042, 1.439, 23.24], [1.63, 6.454, 19.742], [0.27, 3.054, 18.274], [6.626, 10.19, 22.139], [0.259, 8.444, 21.852], [1.317, 8.602, 18.195], [6.957, 3.38, 20.0], [8.62, 2.652, 14.832], [1.916, 3.835, 17.316], [9.291, 1.444, 23.243], [2.999, 8.369, 19.503], [0.26, 1.448, 21.852], [2.788, 4.939, 21.654], [1.373, 6.693, 22.136], [6.964, 8.288, 17.976], [6.649, 1.56, 18.296], [0.258, 4.943, 21.85], [3.208, 4.887, 15.212], [5.042, 1.731, 15.221], [1.3, 2.353, 12.343], [2.587, 9.126, 13.648], [4.31, 8.321, 17.972], [0.495, 10.135, 18.664], [7.152, 5.052, 17.943], [7.497, 4.691, 15.526], [3.967, 0.996, 17.381], [5.195, 4.384, 12.014], [4.177, 2.967, 19.581], [9.285, 1.707, 17.575], [5.848, 7.22, 14.049], [5.215, 6.407, 16.23], [8.806, 9.31, 11.651], [1.702, 10.095, 15.362], [10.229, 7.376, 16.043], [5.635, 10.108, 18.041], [2.388, 0.803, 16.394], [1.385, 1.173, 18.0]]}, "structure_after_r2SCAN": {"cell_angstrom": [10.5, 10.5, 29.0], "elements": "O O O O O Si Si Si Si O Si Si O O O O O O O O Si Si O O Si Si O O O O Si O O Si Si O O Si O O Si Si Si Si O Si O O O O O O Si Si O O O Si O O O O O Si O O O O O Si O O Hf O Hf Hf Hf Hf O O O O O O O O O O O Hf O O O O O O O O O O O O O O Hf Hf Hf O O O O O Hf Hf Hf O O O O O Hf Hf Hf Hf Hf Hf O Hf O Hf Hf O O O O O Hf Hf O O Hf O O O O Y O Y O Ga O Y O Y O O Y O O O O Y Ga O", "tags": "01101001111001001110010101100011110000111111101110000111000000000011100122111121112121122122212112121221121221212121121212212222112211112122211211111111111111111111", "positions_angstrom": [[1.5, 6.109, 8.666], [7.68, 4.129, 10.641], [8.476, 6.624, 11.543], [9.453, 1.032, 5.339], [6.596, 5.054, 13.528], [4.208, 8.184, 6.344], [9.647, 2.476, 6.134], [9.656, 7.854, 14.652], [9.602, 7.821, 11.647], [5.776, 0.493, 11.166], [6.782, 3.626, 9.319], [3.072, 6.487, 8.533], [7.533, 4.379, 8.036], [8.264, 7.016, 14.677], [8.498, 3.562, 5.721], [2.8, 2.696, 7.658], [2.141, 1.563, 9.877], [0.733, 10.385, 11.388], [2.397, 7.575, 12.126], [9.347, 2.106, 7.697], [7.524, 4.675, 6.449], [8.899, 5.139, 10.947], [7.769, 8.031, 7.778], [3.217, 0.29, 11.901], [6.704, 9.218, 7.808], [0.052, 6.664, 9.005], [10.304, 7.728, 13.129], [3.265, 4.152, 5.574], [8.193, 6.123, 6.065], [9.105, 8.671, 5.538], [1.87, 1.04, 11.356], [4.977, 2.228, 12.859], [9.208, 0.624, 9.867], [2.541, 3.732, 15.413], [9.963, 10.041, 5.851], [0.976, 9.902, 5.331], [5.645, 8.907, 6.623], [2.952, 1.328, 8.523], [3.236, 2.302, 15.086], [4.895, 10.228, 13.64], [4.004, 6.283, 15.642], [3.432, 6.515, 11.543], [9.614, 0.183, 11.38], [4.748, 0.709, 12.35], [9.788, 4.456, 12.119], [2.338, 2.895, 6.102], [9.381, 1.252, 12.592], [3.646, 6.796, 9.966], [5.328, 4.027, 9.787], [3.351, 7.867, 7.697], [0.69, 3.065, 5.97], [9.98, 10.101, 7.473], [4.397, 5.188, 6.212], [5.868, 0.61, 9.554], [6.088, 9.483, 9.276], [4.992, 6.732, 12.08], [5.934, 4.643, 6.009], [2.359, 10.478, 5.946], [3.961, 5.355, 7.78], [3.424, 9.337, 5.524], [2.252, 0.192, 7.578], [2.692, 1.472, 5.352], [4.458, 0.77, 8.787], [8.807, 7.499, 6.671], [10.143, 7.243, 7.534], [4.354, 6.725, 5.597], [10.483, 7.718, 10.272], [9.678, 5.405, 9.552], [6.786, 1.97, 9.301], [9.003, 0.622, 8.254], [7.481, 0.161, 7.825], [3.178, 4.961, 11.849], [4.536, 4.786, 22.812], [5.686, 3.035, 23.237], [8.587, 8.309, 19.153], [6.24, 3.281, 17.957], [0.985, 6.593, 17.431], [10.425, 3.003, 13.214], [10.936, 3.045, 23.241], [2.079, 10.099, 19.673], [4.984, 4.836, 17.817], [1.03, 3.684, 14.833], [3.244, 3.043, 23.188], [7.111, 0.326, 15.557], [6.006, 4.787, 21.423], [9.867, 2.966, 19.35], [7.432, 6.516, 19.606], [6.005, 8.288, 21.421], [10.932, 10.044, 23.236], [8.936, 0.816, 15.348], [8.49, 10.042, 23.187], [8.532, 8.292, 21.229], [6.007, 1.29, 21.418], [6.356, 3.239, 15.962], [3.241, 10.04, 23.184], [9.774, 9.986, 18.79], [10.438, 4.748, 17.607], [3.285, 1.295, 21.229], [9.496, 9.443, 14.995], [3.283, 8.294, 21.224], [2.045, 3.058, 19.506], [5.683, 10.039, 23.234], [5.681, 6.537, 23.236], [2.974, 6.332, 16.925], [6.034, 6.611, 17.953], [1.871, 10.045, 21.711], [3.492, 1.181, 19.107], [8.534, 4.791, 21.232], [10.932, 6.541, 23.237], [4.607, 6.564, 19.478], [8.489, 6.545, 23.187], [3.975, 7.542, 14.643], [7.124, 3.039, 21.712], [8.602, 1.293, 19.092], [1.874, 3.045, 21.713], [4.566, 10.046, 19.292], [9.923, 6.848, 18.824], [8.536, 1.294, 21.23], [7.415, 10.028, 19.6], [8.493, 3.042, 23.188], [3.428, 4.776, 19.042], [4.534, 8.288, 22.81], [9.784, 8.292, 22.815], [8.925, 4.91, 19.106], [7.12, 6.538, 21.712], [9.787, 4.791, 22.816], [3.24, 6.544, 23.18], [4.539, 1.288, 22.812], [2.065, 6.352, 19.42], [0.694, 2.908, 17.876], [7.122, 10.04, 21.711], [0.755, 8.294, 21.425], [1.771, 8.472, 17.76], [7.456, 3.235, 19.601], [8.954, 2.754, 14.66], [2.417, 3.803, 17.079], [9.788, 1.294, 22.816], [3.462, 8.229, 19.067], [0.757, 1.297, 21.425], [3.285, 4.789, 21.227], [1.869, 6.543, 21.708], [7.441, 8.155, 17.567], [7.069, 1.421, 17.907], [0.755, 4.793, 21.423], [3.544, 4.892, 14.895], [5.43, 1.654, 14.958], [1.49, 2.232, 12.334], [2.82, 9.016, 13.529], [4.796, 8.19, 17.563], [0.959, 10.008, 18.206], [7.621, 4.923, 17.573], [7.784, 4.702, 15.191], [4.388, 0.809, 16.907], [5.194, 4.324, 11.919], [4.614, 2.819, 19.149], [9.722, 1.518, 17.135], [6.183, 7.159, 13.732], [5.662, 6.256, 15.884], [8.855, 9.272, 11.671], [1.789, 10.163, 15.037], [10.662, 7.162, 15.744], [6.096, 9.959, 17.592], [2.761, 0.75, 15.986], [1.836, 1.075, 17.621]]}, "run_times": ["melt and quench of 2 cells with the learned potential PET-MAD, 64 runs (164 atoms): 2,831 to 5,038 s each on 4 vCPUs (AMD EPYC, Intel Xeon).", "r²SCAN relaxation, 128 runs (164 atoms): 103 to 878 s each on 16 vCPUs (AMD EPYC, Intel Xeon).", "HSE06 single point, 4 runs (164 atoms): 434 to 702 s each on 16 vCPUs (AMD EPYC, Intel Xeon)."]}